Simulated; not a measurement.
{"formula": "In2SeS2", "space_group": "I4_1md", "property": "Pockels effect", "method": {"name": "r²SCAN perturbation theory for χ⁽²⁾, the Raman tensors and the Born charges, and r²SCAN+rVV10 finite displacements for the vibrations at Γ, in a clamped cell at 0 K and at low optical frequency", "program": "The DFT code, with our own scripts for combining those by Veithen, Gonze and Ghosez's formula", "known_error": "In our tests on ten bulk crystals with gaps over 1.5 eV in r²SCAN, a main entry was typically 16% from the measured one and 0.6 to 1.3 times it, but three or four times off against films of AlN and GaN, and other entries were rougher."}, "notes": ["r is in Voigt's notation, with x, y and z along a, b and c. Symmetry gives the entries that aren't listed, and all change sign in the inverted crystal.", "Each largest value is over all polarisations of the light and directions of the field. The field's sense, which isn't given, is the one that makes r positive, and its parts' signs follow that.", "A field E changes the refractive index n by −n³rE/2.", "The remaining notes are on the crystal's structure and ground state.", "The gap in r²SCAN+rVV10 is typically 20 to 30% too narrow, by our tests."], "structure": {"cell": {"a": 7.324, "c": 11.245}, "sites": [["In", "8b", 0, 0.234, 0], ["Se", "4a", 0, 0, 0.6066], ["S", "8b", 0, 0.2499, 0.2194]], "relaxed_in": "r²SCAN+rVV10", "starting_structure": "a calculated one, made by putting other elements into a structure from the Materials Project or the Crystallography Open Database and relaxing it with the learned potential PET-OMat"}, "values": {"largest_r_pm_per_V": 2.44, "largest_n3r_pm_per_V": 24.3, "largest_n3r_over_the_permittivity_along_the_field_pm_per_V": 3.7, "of_the_largest_r": {"light_polarised": "along c", "field": "along c", "electrons_part_pm_per_V": 1.82, "ions_part_pm_per_V": 0.62, "clamped_permittivity_along_the_field": 6.58, "vibrations_that_give_most": [{"frequency_cm-1": 110, "part_pm_per_V": 1.31, "kinetic_energy": "66% on In and 27% on Se"}, {"frequency_cm-1": 293, "part_pm_per_V": -0.44, "kinetic_energy": "78% on S and 21% on In"}]}, "r_pm_per_V": {"r33": -2.44, "r51": -1.0, "r13": 0.17}, "electrons_parts_pm_per_V": {"r33": -1.82, "r51": 0.27, "r13": 0.26}, "ions_parts_pm_per_V": {"r33": -0.62, "r51": -1.27, "r13": -0.09}, "refractive_indices_for_light_polarised": {"across c": 2.208, "along c": 2.152}}, "ground_state": {"method": "r²SCAN+rVV10", "program": "dft", "energy_above_hull_meV_per_atom": 70, "magnetic_order": "none"}, "notes_on_the_results": {"notes": ["The electrons' response keeps r²SCAN's own gap, which is about 2.2 eV on its k-mesh, though a mesh can miss the band edges. The cell is clamped, as above its acoustic resonances, so the part that a piezoelectric strain adds is left out.", "The product n³r is largest for about the same light and field as r.", "The ratio of n³r to the clamped permittivity along the field is largest for about the same light and field as r."]}, "run_times": {"this_property": ["r²SCAN DFPT Raman tensors and χ⁽²⁾ with their ground state (10 atoms, 4×4×4 k-mesh, further k-points of its own for the field's response): 87 s on 16 vCPUs (AMD EPYC).", "r²SCAN+rVV10 finite-difference Γ-point phonons with their ground state (10 atoms, 75 k-points): 53 s on 16 vCPUs (AMD EPYC).", "r²SCAN DFPT permittivity and Born charges with their ground state (10 atoms, 75 k-points, further k-points of its own for the field's response): 13 s on 16 vCPUs (AMD EPYC).", "Together these used 41 vCPU-minutes."]}}